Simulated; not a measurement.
{"formula": "La3PdIn5", "space_group": "P-62m", "property": "optical response and colour of a metal", "method": {"name": "r²SCAN", "program": "dft", "known_error": "In our tests on 21 metals, its reflectance near 633 nm missed the measured one by 4 percentage points in the median, but by 19 to 28 in copper, TiN and AuAl₂, and in an earlier test by 38 in VN."}, "notes": ["The spectrum is that of independent particles, without local fields or spin–orbit coupling. The free electrons' damping isn't calculated, but taken as 0.1 eV. The transitions between bands are smeared by 0.1 eV, and their lifetimes, which would smooth peaks and dips, are left out.", "A reflectance is a flat surface's at normal incidence, and the colour is that of its mirror reflection in daylight. They and ε are means over polarisations. The film is free-standing and has that mean ε, and the sunlight is AM1.5G. The sphere is far smaller than the wavelength, and a value for a range is a mean over photon energy.", "r²SCAN misplaces the f levels of La, so the transitions from or to them are unreliable.", "The lowest plasmon is taken as the first energy at which ε₁ rises through zero with an ε₂ under 2, or under 5 if that zero is sharp. The strongest peak of energy loss can lie far higher. Over 8 eV ε₁ often grazes zero, so the plasmon can be many eV wide, and another zero could have counted. Its energy hasn't been tested against measurement."], "values": {"unscreened_plasma_energy_of_free_electrons_eV": 2.15, "least_unscreened_plasma_energy_over_polarisations_eV": 2.1, "polarisation_of_plasmon_and_onset": "none, as they are those of the mean ε", "lowest_plasmon_eV": 11.96, "interband_onset_eV": null, "reflectance_percent": {"450 nm": 54, "550 nm": 56, "633 nm": 58, "650 nm": 59}, "permittivity_at_633_nm": {"ε1": -2.0, "ε2": 26}, "interband_ε2": {"0.5 eV": 27, "0.75 eV": 27, "1 eV": 35, "1.25 eV": 35, "1.5 eV": 27, "2 eV": 25, "3 eV": 11, "5 eV": 7.6}, "plasmonic_quality_−ε1/ε2_at_633_nm": 0.08, "colour_CIELAB": {"L*": 80, "a*": 2, "b*": 2, "C*": 3}, "sunlight_absorbed_by_an_opaque_piece_percent": 44, "daylight_through_a_10_nm_film_percent": 21, "width_of_hyperbolic_range_eV": 0.0, "absorption_of_a_small_sphere_in_water_um2_per_um3": {"400 to 700 nm": 16, "700 to 1350 nm": 3.9}, "mean_interband_ε2_from_800_to_2500_nm": 31}, "structure": {"cell": {"a": 7.71, "c": 4.722}, "sites": [["La", "3f", 0.3974, 0, 0], ["Pd", "1a", 0, 0, 0], ["In", "2d", "1/3", "2/3", 0.5], ["In", "3g", 0.765, 0, 0.5]], "relaxed_in": "r²SCAN", "starting_structure": "a guess, made by putting other elements into another crystal's structure, and relaxing or resizing it with learned potentials"}, "ground_state": {"method": "r²SCAN", "program": "dft", "energy_above_hull_meV_per_atom": 0, "magnetic_order": "none"}, "notes_on_the_results": {"notes": ["The free electrons' plasma energy is 2.15 eV (2.2 across c and 2.1 along c). The mean ε₁ first rises through zero at 0.38 eV, but with an ε₂ of 39 that is too damped to count as a plasmon. The lowest zero that is sharp, or has little loss, is the plasmon at 11.96 eV.", "Up to 8 eV, the mean ε₂ of the transitions between bands has a local peak of 37 at 1.2 eV. It is already over 1 at 0.3 eV, the lowest energy that is looked at, so no onset is given. A clear window, in which it stays under 1 just above the plasmon, is looked for only where the plasmon lies under 5 eV.", "At 633 nm, by axis, ε is −3.0 + 31i across c and 0.09 + 17i along c. Depending on the polarisation, it reflects 62% across c and 51% along c, a contrast of 11 points.", "The absorption of a small sphere of it in water has no strong, clear peak between 0.5 and 5 eV, but rises to 72 μm² per μm³ by 5 eV. The sphere's plasmon needs ε₁ near −3.5 and a small ε₂.", "From 3.89 eV to 4.61 eV, ε₁ is negative for one polarisation and positive for another, and that is the widest of several such stretches. But to count as hyperbolic it has to be larger in size than ε₂ in both, and no such range is 0.05 eV wide. Within that stretch it comes nearest at 4.48 eV, where ε is −3.1 + 8.1i across c and 1.6 + 10i along c."]}, "run_times": {"this_property": ["r²SCAN single point with independent-particle optics (9 atoms, 324 k-points, 167 bands, k·p interpolation between the k-points): 2.2 min on 4 vCPUs (AMD EPYC)."]}}